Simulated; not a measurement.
{"formula": "C6H12N2O5S", "space_group": "P-1", "property": "relaxed structure and formation energy", "method": {"name": "r²SCAN+rVV10", "program": "dft", "known_error": "On molecular and organic crystals with hydrogen in our tests, none with a Hubbard U, it put 14 formation energies 0.1 eV per atom below their measured enthalpies, and made volumes 5% too small, on average. Its competing phases and elements may have used any of our builds. Put on one zero, their energies agreed within 0.13 meV per atom in nine of ten, but about one magnetic run in fifty ended in another state."}, "notes": ["The hull is built from a list of measured and predicted phases of these elements, in the same method. Most of those were relaxed by a learned potential and then loosely by DFT, which in a few left the potential's cell as it was.", "The formation energy leaves out zero-point energy, which matters with so much hydrogen, and in our tests those of compounds rich in N–H bonds lay 0.06 to 0.19 eV per atom below their measured enthalpies.", "The cohesive energy is relative to free atoms, and not to free molecules.", "An organic compound can lie far above the hull and still keep, since its bonds change only over high barriers.", "The groups are judged by their atoms' distances, and leave out bonds to metals.", "A label such as C1 counts that element's sites, in the structure's order.", "The formation energy is relative to graphite, H₂ molecules, O₂ molecules, N₂ molecules and orthorhombic S₈.", "In a crystal of molecules, the gap in r²SCAN+rVV10 was typically 35 to 45% narrower than by G₀W₀ in our tests."], "structure": {"cell": {"a": 5.215, "b": 6.805, "c": 12.315, "alpha": 80.31, "beta": 83.02, "gamma": 86.24}, "sites": [["C", "2i", 0.056, 0.2565, 0.2662], ["C", "2i", 0.0764, 0.2736, 0.3843], ["C", "2i", 0.0788, 0.2187, 0.0453], ["C", "2i", 0.1314, 0.6801, 0.9046], ["C", "2i", 0.1435, 0.6607, 0.7939], ["C", "2i", 0.2707, 0.1367, 0.1088], ["H", "2i", 0.0924, 0.2033, 0.9586], ["H", "2i", 0.1669, 0.4135, 0.3867], ["H", "2i", 0.1487, 0.7447, 0.4659], ["H", "2i", 0.1677, 0.6849, 0.2032], ["H", "2i", 0.199, 0.1507, 0.4214], ["H", "2i", 0.284, 0.6155, 0.9538], ["H", "2i", 0.2832, 0.844, 0.562], ["H", "2i", 0.2843, 0.5922, 0.569], ["H", "2i", 0.3042, 0.5793, 0.7547], ["H", "2i", 0.3942, 0.0873, 0.2643], ["H", "2i", 0.44, 0.0518, 0.08], ["H", "2i", 0.4539, 0.703, 0.1675], ["O", "2i", 0.0147, 0.2185, 0.6522], ["O", "2i", 0.3032, 0.1641, 0.7944], ["O", "2i", 0.3024, 0.6437, 0.1489], ["O", "2i", 0.4285, 0.3764, 0.6186], ["O", "2i", 0.4192, 0.0199, 0.628], ["N", "2i", 0.1787, 0.7271, 0.5488], ["N", "2i", 0.2534, 0.1568, 0.2159], ["S", "2i", 0.2896, 0.1967, 0.6735]], "relaxed_in": "r²SCAN+rVV10", "before_relaxation": {"source": "a measured one from the Crystallography Open Database", "space_group": "P-1", "cell": {"a": 5.28, "b": 6.946, "c": 12.426, "alpha": 81.39, "beta": 82.87, "gamma": 85.19}, "sites": [["C", "2i", 0.0565, 0.259, 0.2656], ["C", "2i", 0.0689, 0.2789, 0.3836], ["C", "2i", 0.0927, 0.215, 0.0467], ["C", "2i", 0.1186, 0.6824, 0.9059], ["C", "2i", 0.1371, 0.659, 0.796], ["C", "2i", 0.2793, 0.1349, 0.1115], ["H", "2i", 0.108, 0.2008, 0.9729], ["H", "2i", 0.1376, 0.4026, 0.3875], ["H", "2i", 0.159, 0.754, 0.4821], ["H", "2i", 0.182, 0.695, 0.183], ["H", "2i", 0.1844, 0.1755, 0.4149], ["H", "2i", 0.2482, 0.6293, 0.9478], ["H", "2i", 0.265, 0.828, 0.5656], ["H", "2i", 0.274, 0.62, 0.5648], ["H", "2i", 0.2775, 0.5892, 0.7642], ["H", "2i", 0.364, 0.1, 0.2607], ["H", "2i", 0.4219, 0.0649, 0.0815], ["H", "2i", 0.424, 0.693, 0.172], ["O", "2i", 0.0124, 0.1878, 0.6466], ["O", "2i", 0.2861, 0.1808, 0.7881], ["O", "2i", 0.3069, 0.6472, 0.1484], ["O", "2i", 0.3987, 0.3635, 0.6091], ["O", "2i", 0.4278, 0.0124, 0.6335], ["N", "2i", 0.1858, 0.7308, 0.551], ["N", "2i", 0.2557, 0.1576, 0.2179], ["S", "2i", 0.2787, 0.1891, 0.6695]]}}, "values": {"formation_energy_eV_per_atom": -0.551, "energy_above_hull_meV_per_atom": 134, "cohesive_energy_eV_per_atom": 4.44, "band_gap_eV": 3.24, "gap_is_direct": true, "least_direct_gap_eV": 3.24, "density_g_per_cm3": 1.74, "volume_Å3_per_atom": 8.21, "magnetic_order": "none", "covalent_groups_of_non_metals_per_formula_unit": {"C6H10N2": 1, "H2O": 1, "SO4": 1}, "dimensions_of_bonding": 0, "is_polar": false, "nearest_neighbours_Å": {"H–O": 0.97, "H–N": 1.04, "C–H": 1.08, "C–N": 1.34, "O–S": 1.48}, "neighbours": {"C1": "1 N at 1.34 Å and 2 C at 1.38 and 1.50 Å", "C2": "2 H at 1.09 and 1.10 Å (108° apart), 1 N at 1.48 Å and 1 C at 1.50 Å (N–C–C 112°)", "C3, C4 and C5": "1 H at 1.08 Å and 2 C at 1.38 to 1.39 Å (C–C–C 118 to 120°)", "C6": "1 H at 1.08 Å, 1 N at 1.34 Å and 1 C at 1.38 Å (N–C–C 120°)", "H1, H2, H5, H6, H9 and H11": "1 C at 1.08 to 1.10 Å", "H3 and H8": "1 N at 1.04 to 1.05 Å, facing 1 O at 1.66 to 1.75 Å (N–H···O 160 to 172°)", "H4": "1 O at 0.97 Å, facing 1 O at 2.10 Å (O–H···O 161°)", "H7 and H10": "1 N at 1.04 Å, facing 1 O at 1.77 to 1.78 Å (N–H···O 162 to 167°)", "H12": "1 O at 0.98 Å, facing 1 O at 1.75 Å (O–H···O 172°)", "O1, O2, O4 and O5": "1 S at 1.48 to 1.50 Å", "O3": "2 H at 0.97 and 0.98 Å (102° apart)", "N1": "3 H (2 at 1.04 and 1 at 1.05 Å) and 1 C at 1.48 Å", "N2": "1 H at 1.04 Å and 2 C at 1.34 Å (C–N–C 123°)", "S": "4 O (3 at 1.48 and 1 at 1.50 Å)"}, "lowest_mixture_of_other_formulas": [{"formula": "(NH4)2CO3·H2O", "space_group": "Pnma", "share_of_atoms": 0.327, "formation_energy_eV_per_atom": -0.855, "structure_is_from": "OQMD"}, {"formula": "(NH4)2SO4", "space_group": "Pna2_1", "share_of_atoms": 0.216, "formation_energy_eV_per_atom": -0.92, "structure_is_from": "the Materials Project"}, {"formula": "C", "share_of_atoms": 0.211}, {"formula": "H2O", "space_group": "R-3", "share_of_atoms": 0.173, "formation_energy_eV_per_atom": -1.067, "structure_is_from": "the Materials Project"}, {"formula": "(NH4)2S5", "space_group": "P2_1/c", "share_of_atoms": 0.072, "formation_energy_eV_per_atom": -0.3, "structure_is_from": "the Materials Project"}], "energy_above_that_mixture_meV_per_atom": 134}, "measured": ["Measured at 100 K: a = 5.280 Å, b = 6.946 Å, c = 12.426 Å, α = 81.39°, β = 82.87° and γ = 85.19° (Schutte et al., Acta Crystallographica E, 2012; COD 2233805). The relaxed volume is 4.2% smaller. In the measured cell, the relaxed fractional coordinates put every atom within 0.26 Å of its measured place.", "Measured: volume 8.58 Å³/atom (100 K, diffraction)."], "notes_on_the_results": {"notes": ["DFT reaches this structure both by itself and after a learned potential has taken the relaxation's first steps. No distortion of lower symmetry was looked for, except any that an order of spins or orbitals brings, so the crystal may be unstable against one.", "The strongest bonds, judged by their lengths, form separate C₆H₁₀N₂, SO₄ and H₂O groups, and the shortest contact between those is H–O at 1.66 Å. Between atoms other than H it is O–N at 2.70 Å.", "Another structure of this formula, in space group P2_1/c, made of separate C₆H₁₀N₂, H₂O and SO₄ groups whose atoms are bonded differently, lies 1 meV per atom below the crystal, which counts as a tie, and has nearly the same volume.", "No moments survive from a start with parallel spins.", "The band gap is direct, at the zone-boundary point k = (0, 0.5, 0). Here k is in the reciprocal axes of the conventional cell."]}, "run_times": {"relaxation_and_ground_state": ["The learned potential PET-MAD, first guess at the structure, which DFT may not use (52 atoms): 63 s on 4 vCPUs (AMD EPYC).", "r²SCAN+rVV10 single point, 2 runs (52 atoms, 24 k-points, spin-polarised): 11 to 13 s each on 16 vCPUs (AMD EPYC).", "r²SCAN+rVV10 relaxation, 5 runs (52 atoms): from 9 s (24 k-points, 2 steps) to 31 s (24 k-points, 15 steps) on 16 vCPUs (AMD EPYC), summing to 1.7 min.", "r²SCAN+rVV10 single point with band energies, 2 runs (52 atoms, 24 k-points): 12 s (bands at 24 k-points) and 33 s (bands at 113 k-points) on 16 vCPUs (AMD EPYC).", "Together these used 50 vCPU-minutes."]}}